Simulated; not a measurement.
{"formula": "C20H12Br5I", "space_group": "P-1", "property": "relaxed structure and formation energy", "method": {"name": "r²SCAN+rVV10", "program": "dft", "known_error": "On molecular and organic crystals with hydrogen in our tests, none with a Hubbard U, it put 14 formation energies 0.1 eV per atom below their measured enthalpies, and made volumes 5% too small, on average. Its competing phases and elements may have used any of our builds. Put on one zero, their energies agreed within 0.13 meV per atom in nine of ten, but about one magnetic run in fifty ended in another state."}, "notes": ["The values with spin–orbit coupling rest on a further run, with no atom moved. All the others leave it out.", "The hull is built from a list of measured and predicted phases of these elements, in the same method. Most of those were relaxed by a learned potential and then loosely by DFT, which in a few left the potential's cell as it was.", "The formation energy leaves out zero-point energy, which matters with so much hydrogen.", "The cohesive energy is relative to free atoms, and not to free molecules.", "An organic compound can lie far above the hull and still keep, since its bonds change only over high barriers.", "The groups are judged by their atoms' distances, and leave out bonds to metals.", "A label such as C1 counts that element's sites, in the structure's order.", "Our list of phases has no other structure of this formula, so none was compared.", "In a crystal of molecules, the gap in r²SCAN+rVV10 was typically 35 to 45% narrower than by G₀W₀ in our tests."], "values": {"formation_energy_eV_per_atom": 0.064, "energy_above_hull_meV_per_atom": 193, "cohesive_energy_eV_per_atom": 4.96, "band_gap_eV": 3.33, "gap_is_direct": false, "least_direct_gap_eV": 3.37, "density_g_per_cm3": 2.46, "volume_Å3_per_atom": 13.86, "magnetic_order": "none", "formation_energy_with_spin_orbit_eV_per_atom": 0.065, "band_gap_with_spin_orbit_eV": 3.27, "least_direct_gap_with_spin_orbit_eV": 3.3, "covalent_groups_of_non_metals_per_formula_unit": {"C20H12Br5I": 1}, "dimensions_of_bonding": 0, "is_polar": false, "nearest_neighbours_Å": {"C–H": 1.08, "C–C": 1.38, "C–Br": 1.9, "C–I": 2.1}, "neighbours": {"C1, C6, C10, C13, C14 and C17": "3 C at 1.39 to 1.49 Å", "C2 and C20": "1 H at 1.09 Å, 1 C at 1.48 to 1.49 Å and 2 Br at 1.94 to 1.99 Å", "C3, C4, C5, C7, C9, C11, C12, C15, C16 and C18": "1 H at 1.08 Å and 2 C at 1.38 to 1.40 Å (C–C–C 119 to 121°)", "C8": "2 C at 1.40 Å (122° apart) and 1 I at 2.10 Å", "C19": "2 C at 1.38 Å (122° apart) and 1 Br at 1.90 Å", "H1, H2, H3, H4, H5, H6, H7, H8, H9, H10, H11 and H12": "1 C at 1.08 to 1.09 Å", "I": "1 C at 2.10 Å", "Br1, Br2, Br3, Br4 and Br5": "1 C at 1.90 to 1.99 Å"}, "lowest_mixture_of_other_formulas": [{"formula": "C", "share_of_atoms": 0.479}, {"formula": "HBr", "space_group": "Cmc2_1", "share_of_atoms": 0.256, "formation_energy_eV_per_atom": -0.264, "structure_is_from": "the Materials Project"}, {"formula": "CH4", "space_group": "I-43m", "share_of_atoms": 0.235, "formation_energy_eV_per_atom": -0.258, "structure_is_from": "the Materials Project"}, {"formula": "I7Br", "space_group": "Cm", "share_of_atoms": 0.03, "formation_energy_eV_per_atom": -0.033, "structure_is_from": "our own calculations"}], "energy_above_that_mixture_meV_per_atom": 193}, "structure": {"cell": {"a": 10.322, "b": 10.234, "c": 11.258, "alpha": 67.77, "beta": 75.3, "gamma": 76.78}, "sites": [["C", "2i", 0.0078, 0.1125, 0.177], ["C", "2i", 0.0142, 0.9548, 0.6784], ["C", "2i", 0.0565, 0.8285, 0.0309], ["C", "2i", 0.0711, 0.2078, 0.9053], ["C", "2i", 0.0873, 0.8773, 0.8956], ["C", "2i", 0.1342, 0.1573, 0.1123], ["C", "2i", 0.1654, 0.2025, 0.9764], ["C", "2i", 0.2287, 0.2687, 0.2314], ["C", "2i", 0.2369, 0.4559, 0.5462], ["C", "2i", 0.2352, 0.157, 0.1858], ["C", "2i", 0.2389, 0.3628, 0.4824], ["C", "2i", 0.3136, 0.567, 0.4866], ["C", "2i", 0.3169, 0.379, 0.358], ["C", "2i", 0.3247, 0.2683, 0.2997], ["C", "2i", 0.3406, 0.043, 0.2095], ["C", "2i", 0.3893, 0.5857, 0.3624], ["C", "2i", 0.391, 0.4936, 0.2969], ["C", "2i", 0.43, 0.1537, 0.3212], ["C", "2i", 0.436, 0.0433, 0.2764], ["C", "2i", 0.4711, 0.5147, 0.1632], ["H", "2i", 0.0411, 0.0844, 0.3683], ["H", "2i", 0.097, 0.2397, 0.7997], ["H", "2i", 0.1308, 0.8218, 0.0866], ["H", "2i", 0.1853, 0.9101, 0.8455], ["H", "2i", 0.1757, 0.4421, 0.6426], ["H", "2i", 0.1801, 0.2754, 0.5286], ["H", "2i", 0.2637, 0.2348, 0.9272], ["H", "2i", 0.3136, 0.6389, 0.5367], ["H", "2i", 0.3461, 0.955, 0.1764], ["H", "2i", 0.4481, 0.6729, 0.3147], ["H", "2i", 0.4438, 0.4546, 0.1141], ["H", "2i", 0.5048, 0.1515, 0.3744], ["I", "2i", 0.0766, 0.446, 0.1889], ["Br", "2i", 0.0617, 0.8386, 0.3675], ["Br", "2i", 0.2015, 0.9352, 0.5892], ["Br", "2i", 0.3342, 0.5523, 0.8352], ["Br", "2i", 0.4252, 0.1158, 0.6853], ["Br", "2i", 0.4467, 0.7148, 0.0476]], "relaxed_in": "r²SCAN+rVV10", "before_relaxation": {"source": "a measured one from the Crystallography Open Database", "space_group": "P-1", "cell": {"a": 10.327, "b": 10.367, "c": 11.47, "alpha": 68.3, "beta": 75.05, "gamma": 76.79}, "sites": [["C", "2i", 0.0093, 0.1156, 0.1754], ["C", "2i", 0.0132, 0.9504, 0.6815], ["C", "2i", 0.0555, 0.8288, 0.0272], ["C", "2i", 0.0713, 0.2101, 0.9105], ["C", "2i", 0.0853, 0.8768, 0.8951], ["C", "2i", 0.1345, 0.16, 0.1123], ["C", "2i", 0.1645, 0.2049, 0.9787], ["C", "2i", 0.2302, 0.2713, 0.2291], ["C", "2i", 0.234, 0.4563, 0.5413], ["C", "2i", 0.2364, 0.1596, 0.1844], ["C", "2i", 0.2386, 0.3637, 0.4793], ["C", "2i", 0.3072, 0.5657, 0.4837], ["C", "2i", 0.3161, 0.3788, 0.3564], ["C", "2i", 0.3248, 0.2692, 0.2986], ["C", "2i", 0.3402, 0.0471, 0.2082], ["C", "2i", 0.3846, 0.5844, 0.3617], ["C", "2i", 0.3896, 0.4923, 0.2976], ["C", "2i", 0.4281, 0.1554, 0.3205], ["C", "2i", 0.4344, 0.0459, 0.2746], ["C", "2i", 0.4713, 0.5119, 0.1654], ["H", "2i", 0.0401, 0.0934, 0.3515], ["H", "2i", 0.0935, 0.2406, 0.8197], ["H", "2i", 0.1209, 0.8225, 0.0748], ["H", "2i", 0.1713, 0.9048, 0.8519], ["H", "2i", 0.1799, 0.4442, 0.6242], ["H", "2i", 0.1879, 0.2878, 0.5208], ["H", "2i", 0.2506, 0.2323, 0.9348], ["H", "2i", 0.3049, 0.6287, 0.527], ["H", "2i", 0.3463, 0.9711, 0.1787], ["H", "2i", 0.4347, 0.6609, 0.3217], ["H", "2i", 0.4402, 0.4539, 0.1279], ["H", "2i", 0.494, 0.1521, 0.3665], ["I", "2i", 0.0805, 0.4462, 0.1861], ["Br", "2i", 0.0577, 0.8475, 0.3631], ["Br", "2i", 0.1999, 0.9289, 0.5938], ["Br", "2i", 0.3366, 0.5526, 0.8309], ["Br", "2i", 0.4285, 0.1115, 0.6868], ["Br", "2i", 0.4481, 0.7067, 0.0536]]}}, "measured": ["Measured at 153 K: a = 10.327 Å, b = 10.367 Å, c = 11.470 Å, α = 68.30°, β = 75.05° and γ = 76.79° (Mangalum et al., Chemical communications (Cambridge, England), 2010; COD 7113045). The relaxed volume is 3.4% smaller. In the measured cell, the relaxed fractional coordinates put every atom but H within 0.10 Å of its measured place, and every H within 0.23 Å. A measured place of H is often rough, above all where it was found with X-rays, which hardly see H and put it too near the atom that it is bonded to."], "notes_on_the_results": {"notes": ["DFT reaches this structure both by itself and after a learned potential has taken the relaxation's first steps. No distortion of lower symmetry was looked for, except any that an order of spins or orbitals brings, so the crystal may be unstable against one.", "The strongest bonds, judged by their lengths, form separate C₂₀H₁₂IBr₅ groups, and the shortest contact between those is H–H at 2.31 Å. Between atoms other than H it is C–C at 3.30 Å.", "The formation energy is relative to graphite, H₂ molecules, solid I₂ and solid Br₂.", "No moments survive from a start with parallel spins.", "The band gap is indirect, from the zone-boundary point k = (0.5, 0.5, 0) to Γ. The least direct gap lies at a point near k = (−0.25, 0.26, 0.08). Here k is in the reciprocal axes of the conventional cell."]}, "run_times": {"relaxation_and_ground_state": ["The learned potential PET-MAD, first guess at the structure, which DFT may not use (76 atoms): 41 s on 4 vCPUs (Intel Xeon).", "r²SCAN+rVV10 single point, 3 runs (76 atoms): from 11 s to 31 s (both of those: 12 k-points, spin-polarised) on 16 vCPUs, summing to 61 s.", "r²SCAN+rVV10 relaxation, 5 runs (76 atoms): from 17 s (12 k-points, 2 steps) to 1.9 min (12 k-points, 16 steps) on 16 vCPUs (Intel Xeon), summing to 3.7 min.", "r²SCAN+rVV10 single point with band energies, 2 runs (76 atoms, 12 k-points): 29 s (bands at 45 k-points) and 67 s (bands at 68 k-points) on 16 vCPUs (Intel Xeon).", "r²SCAN+rVV10+SOC single point with band energies (76 atoms, 8 k-points, bands at 15 k-points): 56 s on 16 vCPUs (Intel Xeon).", "Together these used 2.0 vCPU-hours."]}}